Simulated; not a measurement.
{"material": "amorphous Ga₁O₁.₂₉N₀.₁₄ on 4H-SiC", "family": "amorphous insulators on GaN and silicon carbide", "design": {"channel": "4H-SiC", "host": "Ga", "guest": null, "share": 0.3, "nitrogen": 0.1}, "what": "one cell of amorphous Ga₁O₁.₂₉N₀.₁₄", "formula": "Ga51N7O66", "method": "Quenched from the melt with the learned potential PET-MAD, which also gave the vibrations, and relaxed with its cell in r²SCAN (our DFT code). The gap with vibrations is from one snapshot, so its difference from the gap at rest is noisy. A gap is at Γ. It passes over one filled level for every 20 anions, and up to as many empty ones that are spread over fewer than ten atoms. The optical permittivity is from r²SCAN in VASP.", "check_against_measurements": {"summary": "Barriers for holes were compared with 18 photoemission values from three groups, mostly of simple oxides on GaN. A change of insulator within one group's values was 0.63 eV off, against 1.03 eV for predicting no change, but among the metal oxides alone it was hardly better than predicting no change. Barriers for electrons failed the same check (1.6 eV off, no better than no change), and oxynitrides, the interface's own dipole and the other properties are unchecked.", "properties": {"barrier for holes": {"bar": "missed, with an error in a change of 0.63 eV, where 0.5 was allowed and predicting no change gives 1.03", "least_change_taken_as_resolved": "0.65 eV"}}, "failed": {"barrier for electrons": "an error in a change of 1.63 eV, against a bar of 0.50 and 1.60 for predicting no change"}}, "known_limit": "Against 12 measured cases on GaN and SiC, ten of this method's conduction edges were within about 0.8 eV, as often high as low. MgO's was about 3 eV too low, and that of an oxide of Al and Ti 1.5 eV too high. So a change in the barrier for electrons between insulators was no better than predicting none.", "caveats": ["By our own rule, a cell is partly crystallised if its cations' strongest Bragg peak is over half a perfect crystal's. Glassy ones have 0.15 to 0.4 of it, and some lie between.", "The hybrid's gaps of these glasses can miss those of real films by about 2 eV either way. Silica's is 9.9 eV against a measured 8.9 (Afanas'ev and Stesmans, 2000), and MgO's barriers on GaN are 2.3 eV for holes and 0.1 for electrons, against a measured 1.2 and 2.8 (Supardan and colleagues, 2019)."], "quench_ps": 15.6, "partly_crystallised": false, "density_g_cm3": 5.092, "optical_permittivity_zz": 3.638, "gap_ev": {"r2scan": 2.484, "hse06": 3.533, "dielectric_dependent_pbe0": 4.502, "dielectric_dependent_pbe0_with_vibrations": 4.298}, "cations": {"Ga": {"anions_around": 4.451, "median_bond_angstrom": 1.903}}, "largest_force_left_ev_angstrom": 0.039, "structure_from_learned_potential": {"lattice_angstrom": [[11.539, 0.0, 0.0], [0.0, 11.539, 0.0], [0.0, 0.0, 11.539]], "sites_fractional": [["O", 0.9024, 0.6653, 0.7811], ["O", 0.4852, 0.4398, 0.6396], ["O", 0.1757, 0.4679, 0.4432], ["O", 0.77, 0.6029, 0.0051], ["Ga", 0.7089, 0.1315, 0.8837], ["O", 0.5135, 0.2147, 0.5802], ["Ga", 0.557, 0.7749, 0.7222], ["O", 0.6868, 0.0243, 0.6049], ["Ga", 0.0507, 0.3335, 0.9528], ["O", 0.5655, 0.3962, 0.21], ["O", 0.0235, 0.4412, 0.6326], ["O", 0.6428, 0.2312, 0.7736], ["Ga", 0.9959, 0.78, 0.7218], ["N", 0.1153, 0.9609, 0.4139], ["Ga", 0.4237, 0.3903, 0.9812], ["O", 0.5223, 0.9229, 0.7869], ["Ga", 0.4427, 0.7152, 0.4806], ["Ga", 0.1949, 0.7463, 0.1131], ["Ga", 0.2061, 0.5936, 0.8897], ["Ga", 0.988, 0.0824, 0.7933], ["Ga", 0.4496, 0.5483, 0.7571], ["Ga", 0.4638, 0.1728, 0.4272], ["Ga", 0.6111, 0.9372, 0.4911], ["Ga", 0.0081, 0.6959, 0.3003], ["O", 0.9706, 0.4752, 0.9896], ["Ga", 0.6461, 0.29, 0.3045], ["Ga", 0.8412, 0.2688, 0.107], ["O", 0.9897, 0.2602, 0.8158], ["Ga", 0.243, 0.3124, 0.4621], ["O", 0.4128, 0.2403, 0.0501], ["O", 0.043, 0.1054, 0.6325], ["Ga", 0.7501, 0.6176, 0.7131], ["O", 0.199, 0.3418, 0.0261], ["O", 0.8237, 0.0507, 0.8068], ["Ga", 0.4169, 0.4371, 0.2691], ["O", 0.0575, 0.4705, 0.2127], ["Ga", 0.833, 0.6706, 0.4532], ["Ga", 0.2484, 0.737, 0.6671], ["O", 0.0066, 0.9092, 0.8181], ["O", 0.0886, 0.7299, 0.5992], ["O", 0.2961, 0.926, 0.2782], ["O", 0.4825, 0.0086, 0.4288], ["Ga", 0.7709, 0.0884, 0.3506], ["Ga", 0.7825, 0.9339, 0.6975], ["N", 0.5789, 0.6297, 0.132], ["O", 0.7598, 0.1924, 0.2246], ["O", 0.229, 0.0975, 0.1699], ["O", 0.7955, 0.4213, 0.1548], ["O", 0.5231, 0.1801, 0.2652], ["O", 0.1619, 0.8859, 0.0359], ["O", 0.6042, 0.0671, 0.9873], ["Ga", 0.4562, 0.9313, 0.2905], ["Ga", 0.7914, 0.4237, 0.5059], ["O", 0.8955, 0.3669, 0.3933], ["O", 0.9047, 0.0891, 0.4338], ["N", 0.8247, 0.2822, 0.5973], ["O", 0.9109, 0.887, 0.612], ["O", 0.7241, 0.6804, 0.3301], ["N", 0.7741, 0.5752, 0.561], ["Ga", 0.299, 0.958, 0.0969], ["O", 0.1441, 0.083, 0.8427], ["Ga", 0.9214, 0.5218, 0.1344], ["Ga", 0.9472, 0.2345, 0.4891], ["Ga", 0.2043, 0.0666, 0.3327], ["O", 0.3005, 0.1623, 0.4145], ["Ga", 0.2681, 0.2416, 0.1285], ["Ga", 0.3776, 0.9857, 0.7777], ["N", 0.7953, 0.4596, 0.7922], ["Ga", 0.5711, 0.6516, 0.2913], ["O", 0.157, 0.7302, 0.8245], ["O", 0.7525, 0.2569, 0.9719], ["O", 0.3737, 0.4953, 0.1058], ["O", 0.9241, 0.6729, 0.1723], ["N", 0.4662, 0.5724, 0.3894], ["O", 0.9865, 0.5902, 0.4205], ["O", 0.1394, 0.4539, 0.8505], ["Ga", 0.1953, 0.1512, 0.7006], ["O", 0.2935, 0.7651, 0.4998], ["Ga", 0.0003, 0.9836, 0.5185], ["Ga", 0.2097, 0.8364, 0.3881], ["Ga", 0.0964, 0.5714, 0.5498], ["Ga", 0.6759, 0.1937, 0.6035], ["O", 0.0898, 0.2591, 0.4127], ["O", 0.3506, 0.7742, 0.1038], ["O", 0.2283, 0.5645, 0.6579], ["Ga", 0.4129, 0.288, 0.6883], ["Ga", 0.4446, 0.6635, 0.0372], ["O", 0.5967, 0.6203, 0.7717], ["Ga", 0.6872, 0.7313, 0.0522], ["O", 0.1666, 0.6052, 0.0482], ["O", 0.6682, 0.1781, 0.4323], ["Ga", 0.1734, 0.4192, 0.7017], ["O", 0.5627, 0.8001, 0.5558], ["O", 0.5576, 0.7796, 0.9651], ["O", 0.4648, 0.9848, 0.1391], ["Ga", 0.1587, 0.9037, 0.8694], ["Ga", 0.5165, 0.4521, 0.4876], ["O", 0.3623, 0.9754, 0.9437], ["Ga", 0.6857, 0.3647, 0.8611], ["O", 0.9876, 0.2435, 0.0707], ["N", 0.2485, 0.2951, 0.6318], ["Ga", 0.2009, 0.4681, 0.1318], ["O", 0.7201, 0.7953, 0.7334], ["O", 0.5829, 0.4267, 0.9674], ["Ga", 0.5198, 0.1371, 0.1129], ["O", 0.3549, 0.1312, 0.7321], ["Ga", 0.9059, 0.3612, 0.7178], ["O", 0.2552, 0.8976, 0.7293], ["O", 0.5022, 0.7912, 0.3368], ["O", 0.3722, 0.6011, 0.8999], ["Ga", 0.8768, 0.558, 0.8955], ["O", 0.4107, 0.6942, 0.6785], ["O", 0.4157, 0.3447, 0.4141], ["Ga", 0.5187, 0.9306, 0.9587], ["Ga", 0.6544, 0.487, 0.1016], ["O", 0.158, 0.7323, 0.2708], ["O", 0.7472, 0.856, 0.1244], ["O", 0.7087, 0.9417, 0.3569], ["Ga", 0.7817, 0.8202, 0.2704], ["O", 0.9055, 0.7994, 0.3763], ["O", 0.2701, 0.3593, 0.2434], ["O", 0.6553, 0.4025, 0.4241], ["O", 0.4002, 0.3872, 0.8239], ["Ga", 0.0449, 0.4169, 0.3618]]}, "structure_after_r2scan": {"lattice_angstrom": [[11.709, -0.036, 0.2], [-0.036, 11.421, -0.191], [0.2, -0.191, 11.491]], "sites_fractional": [["O", 0.8977, 0.6709, 0.7835], ["O", 0.4742, 0.442, 0.6363], ["O", 0.1726, 0.4663, 0.4418], ["O", 0.7694, 0.605, 0.0084], ["Ga", 0.7092, 0.1326, 0.8815], ["O", 0.5135, 0.2171, 0.5784], ["Ga", 0.5572, 0.7747, 0.717], ["O", 0.6851, 0.0243, 0.602], ["Ga", 0.0536, 0.3349, 0.9492], ["O", 0.5687, 0.3954, 0.2109], ["O", 0.0229, 0.4442, 0.6364], ["O", 0.6461, 0.2297, 0.7721], ["Ga", 0.9851, 0.7865, 0.7181], ["N", 0.1131, 0.9568, 0.4116], ["Ga", 0.4293, 0.3862, 0.9827], ["O", 0.5169, 0.9224, 0.7854], ["Ga", 0.44, 0.7148, 0.4861], ["Ga", 0.1944, 0.7464, 0.1162], ["Ga", 0.2123, 0.5914, 0.8947], ["Ga", 0.9886, 0.0824, 0.7951], ["Ga", 0.4513, 0.5493, 0.7582], ["Ga", 0.4592, 0.1744, 0.4279], ["Ga", 0.6106, 0.9374, 0.4853], ["Ga", 0.0126, 0.6987, 0.3077], ["O", 0.9715, 0.4797, 0.9853], ["Ga", 0.6478, 0.2881, 0.3041], ["Ga", 0.8404, 0.2708, 0.1029], ["O", 0.9873, 0.2629, 0.8129], ["Ga", 0.2402, 0.3119, 0.4611], ["O", 0.4137, 0.239, 0.0537], ["O", 0.0446, 0.0981, 0.6345], ["Ga", 0.7501, 0.6181, 0.7166], ["O", 0.1972, 0.3371, 0.0283], ["O", 0.8249, 0.0502, 0.8049], ["Ga", 0.4187, 0.4367, 0.2694], ["O", 0.0577, 0.4688, 0.2117], ["Ga", 0.8284, 0.6689, 0.4516], ["Ga", 0.247, 0.7352, 0.6726], ["O", 0.008, 0.9096, 0.8224], ["O", 0.0891, 0.7325, 0.6053], ["O", 0.2989, 0.9275, 0.2819], ["O", 0.4851, 0.0111, 0.4291], ["Ga", 0.7738, 0.0854, 0.344], ["Ga", 0.777, 0.9369, 0.6927], ["N", 0.5771, 0.6326, 0.1321], ["O", 0.7628, 0.1915, 0.2211], ["O", 0.2277, 0.0952, 0.1712], ["O", 0.7969, 0.4259, 0.1551], ["O", 0.5265, 0.1793, 0.2677], ["O", 0.163, 0.8847, 0.0405], ["O", 0.6038, 0.0685, 0.9846], ["Ga", 0.4562, 0.9319, 0.2901], ["Ga", 0.7888, 0.4218, 0.5061], ["O", 0.8965, 0.3663, 0.3902], ["O", 0.905, 0.0843, 0.4274], ["N", 0.8241, 0.282, 0.5948], ["O", 0.9082, 0.8873, 0.6119], ["O", 0.7243, 0.6768, 0.3285], ["N", 0.7718, 0.5757, 0.5616], ["Ga", 0.3016, 0.9546, 0.0993], ["O", 0.1405, 0.089, 0.8446], ["Ga", 0.9261, 0.5225, 0.1357], ["Ga", 0.9424, 0.2341, 0.4795], ["Ga", 0.2003, 0.0666, 0.3337], ["O", 0.2989, 0.1604, 0.4142], ["Ga", 0.2661, 0.2387, 0.1261], ["Ga", 0.374, 0.9875, 0.7818], ["N", 0.7954, 0.4625, 0.7918], ["Ga", 0.5718, 0.6541, 0.2928], ["O", 0.1649, 0.7265, 0.8326], ["O", 0.753, 0.2603, 0.9701], ["O", 0.376, 0.4956, 0.1065], ["O", 0.931, 0.6761, 0.1787], ["N", 0.467, 0.572, 0.3891], ["O", 0.9871, 0.591, 0.424], ["O", 0.1495, 0.4493, 0.8524], ["Ga", 0.1933, 0.1492, 0.6998], ["O", 0.2937, 0.7692, 0.5045], ["Ga", 0.9968, 0.9835, 0.5159], ["Ga", 0.215, 0.8369, 0.3928], ["Ga", 0.0938, 0.5731, 0.5515], ["Ga", 0.6744, 0.1938, 0.6003], ["O", 0.0891, 0.2553, 0.4086], ["O", 0.3482, 0.7763, 0.1028], ["O", 0.2251, 0.5654, 0.6522], ["Ga", 0.4068, 0.2875, 0.6867], ["Ga", 0.4462, 0.6631, 0.0401], ["O", 0.5948, 0.6214, 0.7694], ["Ga", 0.6832, 0.7352, 0.0508], ["O", 0.1703, 0.6014, 0.0531], ["O", 0.675, 0.1779, 0.4305], ["Ga", 0.1699, 0.4208, 0.6982], ["O", 0.5639, 0.8005, 0.5524], ["O", 0.5579, 0.7814, 0.9669], ["O", 0.4656, 0.9841, 0.1389], ["Ga", 0.155, 0.8977, 0.8744], ["Ga", 0.5142, 0.4529, 0.4858], ["O", 0.364, 0.9812, 0.9472], ["Ga", 0.6878, 0.3657, 0.8606], ["O", 0.9853, 0.245, 0.0641], ["N", 0.2467, 0.2935, 0.63], ["Ga", 0.2045, 0.4665, 0.1347], ["O", 0.7169, 0.7976, 0.7313], ["O", 0.5845, 0.427, 0.9695], ["Ga", 0.5187, 0.1376, 0.1139], ["O", 0.3505, 0.129, 0.7271], ["Ga", 0.905, 0.3601, 0.7161], ["O", 0.2538, 0.897, 0.7349], ["O", 0.4996, 0.793, 0.3384], ["O", 0.3752, 0.6028, 0.9008], ["Ga", 0.8768, 0.5611, 0.8962], ["O", 0.4111, 0.6931, 0.6748], ["O", 0.414, 0.3443, 0.4131], ["Ga", 0.517, 0.9318, 0.9552], ["Ga", 0.6573, 0.4893, 0.1027], ["O", 0.1619, 0.7294, 0.2752], ["O", 0.7547, 0.8549, 0.1232], ["O", 0.7119, 0.9375, 0.3526], ["Ga", 0.7904, 0.8123, 0.2652], ["O", 0.9025, 0.7994, 0.3806], ["O", 0.2715, 0.3601, 0.2438], ["O", 0.6546, 0.4017, 0.4266], ["O", 0.4064, 0.3819, 0.8269], ["Ga", 0.0454, 0.4162, 0.3603]]}, "run_times": ["r²SCAN and HSE06 on the channel's crystal in our DFT code (8 atoms): 8 s on 16 vCPUs (Intel Xeon).", "melt, quench and vibrations of the glass with PET-MAD, 6 runs (124 atoms): 2,705 to 3,780 s each on 4 vCPUs (AMD EPYC).", "r²SCAN relaxation of the glass in our DFT code, 6 runs (124 atoms): 162 to 2,187 s each on 16 vCPUs (AMD EPYC, Intel Xeon).", "levels of the glass in our DFT code, once with HSE06 and twice with dielectric-dependent PBE0, 6 runs (124 atoms): 413 to 1,172 s each on 16 vCPUs (AMD EPYC, Intel Xeon).", "melt and quench of the insulator on the channel with PET-MAD, 10 runs (296 atoms): 1,343 to 1,649 s each on 16 vCPUs (AMD EPYC).", "r²SCAN relaxation of the stack in our DFT code, 10 runs (392 atoms): 170 to 544 s each on 16 vCPUs (Intel Xeon)."]}